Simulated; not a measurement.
{"formula": "Cs2RbGe2Br7", "space_group": "C2/m", "property": "point defect", "of": {"defect": "Ga on Ge's site"}, "method": {"name": "r²SCAN+rVV10 supercell at one k-point, searched from several starting structures in PBEsol, corrected for its size, and set against HSE06's band edges", "program": "VASP 6.6.1, with our DFT code for the band edges and the permittivity, and pydefect 0.10.1 for the correction", "known_error": "Twenty donors' levels were 0.15 eV from measured ones on average, but the seven deeper than 0.1 eV were 0.4 off and the worst 1.4, and localised holes were up to 0.8 eV too deep; formation energies were 0.5 eV off for Schottky and Frenkel pairs, nearly all in halides, and a like calculation of neutral oxygen vacancies was 0.8 eV off."}, "notes": ["Charges from +1 to −1 were calculated, in a supercell of 48 atoms whose images lie 11.0 Å apart. There, at one mean-value k-point, away from Γ, VASP relaxed nine defect structures with PBEsol, and then, with r²SCAN+rVV10, the best at each charge that the defect held. A relaxation stops, often at its first step in the second functional, once it is predicted to gain under 4 meV more in the first or 8 meV in the second, and that gain is counted. One that runs out of steps may have up to 50 meV left. The size correction (after Kumagai and Oba) uses a static permittivity of 19 to 29 by axis.", "Only the nearest neighbours are listed, so longer bonds may be left out.", "The remaining notes are on the crystal's structure and ground state.", "The gap of a halide in r²SCAN+rVV10 is typically 25 to 35% too narrow, by our tests."], "caution": "Some of these results are doubtful; see the notes after them.", "structure": {"cell": {"a": 7.816, "b": 7.761, "c": 14.751, "beta": 104.49}, "sites": [["Cs", "4i", 0.179, 0, 0.3608], ["Rb", "2a", 0, 0, 0], ["Ge", "4i", 0.388, 0, 0.8049], ["Br", "2b", 0, 0.5, 0], ["Br", "4i", 0.3012, 0, 0.611], ["Br", "8j", 0.1673, 0.2425, 0.8144]], "relaxed_in": "r²SCAN+rVV10", "starting_structure": "a calculated one from the Alexandria database"}, "values": {"host_band_gap_eV": 1.77, "stable_charges": [1, 0, -1], "transition_levels": [{"charges": "+1/0", "above_valence_band_eV": null, "below_conduction_band_eV": null}, {"charges": "0/-1", "above_valence_band_eV": 0.89, "below_conduction_band_eV": 0.88, "kind": "hole localised at the defect"}], "formation_energy_with_fermi_level_at_valence_band_top_eV": {"+1": 0.59, "0": 0.8, "-1": 1.69}, "formation_energy_with_fermi_level_in_mid_gap_eV": 0.8, "growth_for_these_energies": {"chemical_potentials_from_elements_at_0_K_eV": {"Ga": -1.25, "Ge": 0.0}, "in_equilibrium_with": ["the phases into which the crystal would decompose, in its place", "elemental Ge", "solid CsGeBr₃ from the Materials Project", "solid CsBr from the Materials Project", "solid CsGaBr₄ (structure by analogy)"]}, "unpaired_electrons": {"+1": 0, "0": 1, "-1": 0}}, "ground_state": {"method": "r²SCAN+rVV10", "program": "our DFT code", "energy_above_hull_meV_per_atom": 22, "magnetic_order": "none"}, "notes_on_the_results": {"notes": ["Aligned by the mean electrostatic potential, HSE06's valence-band top lies 0.18 eV below r²SCAN+rVV10's, and its conduction-band bottom 0.19 eV above r²SCAN+rVV10's, whose gap is 1.40 eV with the supercell's settings. Unless it is said below, a deep level stays put while those edges move, so its depth changes by that edge's shift.", "The level (+1/0) isn't settled, since if the localised hole comes out too deep, it comes out too near the valence band. The crossing (+1/−1) doesn't depend on that, and lies 0.55 eV above the valence-band top. At the level (0/−1) the hole is localised on a single Ga (one with 6 Br neighbours). Its energy is taken from the orbital that it empties, in the distorted cell with that orbital filled, since r²SCAN would spread it out, and moves with the valence-band top from r²SCAN to HSE06. In our tests holes that spread this far over their neighbours came out 0.2 to 0.3 eV too deep in a cell of the usual size.", "At a charge of −1, it has 6 Br at 2.76 to 2.99 Å, where Ge had 6 Br at 2.58 to 2.94 Å. At a charge of +1, it has 4 Br at 2.39 to 2.43 Å, where Ge had 6 Br at 2.58 to 2.94 Å (of which 2 Br are now 3.10 Å away), and lies 0.5 Å off the site. At a charge of 0 the defect has the localised hole. 40% of its orbital is on one Ga, with 22% in all on three Br and 14% in all on two Ge, up to 5.5 Å away. The Ga's 6 bonds to Br, of 2.76 to 2.99 Å, shorten by between 0.06 and 0.24 Å.", "By these energies the crystal can't form from Br₂ at 1000 K and 1 bar (−1.08 eV for Br), so, of the growths that its competing phases allow, the one that needs the least of that gas is taken, whether or not it is the best. These energies put the crystal 23 meV per atom above its competing phases of other formulas, which is within the functional's error, so it is taken as level with them, which narrows the chemical potentials' range or fixes them.", "The following capture's numbers are only for information, and aren't settled, since the carrier is loosely trapped, and in GaN such a one's emission came out 0.8 eV too low. At a charge of 0 the defect can capture an electron from the conduction-band bottom, which frees 0.88 eV. The atoms then move, by 4.7 amu^½ Å in mass-weighted distance, and give 0.55 eV to phonons, so the emission peaks at 0.33 eV. Of that relaxation, 0.22 eV is the correction for the cell's size, mostly for the ions' polarisation beyond it. The motion and its forces are only those within the cell. By the forces that set off that motion, the phonons' mean energy is 16 meV, and so the Huang–Rhys factor is 34. That makes the band 0.22 eV wide at half its height in the cold, and 0.40 eV at 300 K. The two states' parabolas cross 0.05 eV up, which is the classical barrier to capture without light. Any error in HSE06's gap passes into these energies.", "These numbers aren't settled, and are only for information. Counted from the valence-band top, the runs put the level (+1/0) at 0.21 eV.", "With the Fermi level less than 0.08 eV below the conduction-band bottom its energy is below zero, so it would form until it had pushed the Fermi level back."]}, "run_times": {"this_property": ["Our DFT code, r²SCAN single point, 2 runs (12 atoms): 13 s (24 k-points) and 27 s (96 k-points) on 4 vCPUs (Intel Xeon).", "Our DFT code, r²SCAN single point with band energies (12 atoms, 24 k-points, bands at 78 k-points): 15 s on 16 vCPUs (Intel Xeon).", "Our DFT code, r²SCAN single point with band energies, 3 runs (12 atoms): from 19 s (48 k-points, bands at 4 k-points) to 24 s (24 k-points, bands at 30 k-points) on 4 vCPUs (Intel Xeon), summing to 66 s.", "Our DFT code, HSE06 single point (12 atoms, 48 k-points): 2.2 min on 32 vCPUs (Intel Xeon).", "Our DFT code, r²SCAN DFPT Γ-point phonons, permittivity and Born charges with their ground state (12 atoms, 72 k-points, 432-point k-mesh for the density and further k-points of its own for the field's response): 6.2 min on 16 vCPUs (Intel Xeon).", "Our DFT code, r²SCAN DFPT Γ-point phonons with their ground state (12 atoms, 243 k-points): 2.9 min on 16 vCPUs (Intel Xeon).", "pydefect, finite-size charge corrections, 15 runs: 2 to 4 s each on 4 vCPUs (AMD EPYC), summing to 42 s.", "Its runs, timed or not, include those on the perfect crystal, and any on an element, but not those behind its hull of competing phases."]}}